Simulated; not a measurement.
{"fragment": "N2", "formula": "N2", "face": "IrAl(110)", "about": "Part of a network of reactions for the thermal atomic layer deposition of IrAl on itself. The slab was cut from the crystal at rev-vdW-DF2's lattice (a = 3.006 Å), and is 6.5 Å thick, with its lowest 50% of atoms held and Al and Ir outermost. In rev-vdW-DF2 it had the lowest surface energy, by only 1 to 3%, of 8 endings of 5 low-index faces that aren't polar, each in its smallest cell, at chemical potentials midway between those of the film's equilibria with its two neighbouring solids. In rev-vdW-DF2's tests of this slab with Cl, CO and an adatom, a finer k-mesh than the energies' moved an energy of adsorption by up to 0.04 eV (2.2%), a wider cell (where the site was the same) by 0.02 eV (1.0%), and more held layers by 0.08 eV (4.1%), where the percentages are of those energies' mean size.", "method": "Plane-wave PAW DFT. rev-vdW-DF2 made the structures and vibrations, from starts that learned potentials proposed, and r²SCAN+rVV10, optB88-vdW and RPBE are single points on those structures. optB88-vdW is close kin to rev-vdW-DF2, so their agreement shows little, and RPBE has no dispersion, so it binds large fragments too weakly. A star marks what is adsorbed. Each fragment is alone in its cell on a clean face, where a film that grows is crowded and rough. Energies are electronic, with no zero-point energy unless they say so. The slab is Al32Ir32, with its lowest 32 atoms held, in a cell of 1.02 nm² by 25 Å, with a dipole correction. Its k-mesh is 2×2 shifted for structures and 3×3 for energies, which are extrapolated from a Gaussian smearing of 0.2 eV. Each energy had a search for lower electronic states. rev-vdW-DF2's also tested for a magnet, and the other methods have spin only where it found one. Free molecules and solids were relaxed in rev-vdW-DF2 too, in cells and meshes of their own, and each method has one cutoff for them and the slab. Atoms count as bonded within 1.22 times the sum of their covalent radii plus 0.1 Å, and hollows of different stacking aren't told apart. Wavenumbers are with the slab held still, so by the reduced mass the stretch of a bond to one of its atoms is too low, by up to about half where that atom is much the lighter.", "search": "The learned potential PET-MAD relaxed 40 starts, which were made by docking it at random sites. It then tried 16 changes to the lowest. Another learned potential relaxed 48 more starts. DFT relaxed 2 of the proposed structures.", "known_errors": ["Against 9 binding energies of H, O and small molecules on Ru, Rh and Ir, derived from measurements, the mean absolute error was 0.33 eV (29% of the mean size) in rev-vdW-DF2, 0.49 (43%) in r²SCAN+rVV10, 0.33 (29%) in optB88-vdW and 0.29 (25%) in RPBE. In rev-vdW-DF2, all of them were too strong. RPBE's error is mostly that of NH₃ and two alkanes, which it binds too weakly or not at all. In rev-vdW-DF2, 7 differences between them of over 0.2 eV (0.61 on average) were 25% off, and 100% had the right sign. So rev-vdW-DF2 missed our pass mark (0.2 eV and 25%, with differences under 50% off and 85% right in sign). Trends between faces are barely tested. No measured case had a halogen, a precursor or a large ligand, or was on Mo or a compound.", "A random 75 early fragments were searched again, about three times as hard and from another seed. In rev-vdW-DF2 that found a state over 0.1 eV lower (3% of a mean formation energy) in 6 of them, by at most 0.8 eV. The larger ones among them had had about 50 to 65 starts on PET-MAD, where later ones have 112."], "adsorption_energy_eV": {"reaction": "N2(g) → N2*", "rev-vdW-DF2": -0.6, "r²SCAN+rVV10": -0.71, "optB88-vdW": -0.55, "RPBE": -0.2, "range": "0.51 eV, 99% of their mean size (0.16 eV without RPBE)", "signs": "agree"}, "formation_energy_eV": {"reaction": "2 NH3(g) → N2* + 3 H2(g)", "rev-vdW-DF2": 1.09, "r²SCAN+rVV10": 1.28, "optB88-vdW": 1.0, "RPBE": 1.41, "range": "0.41 eV, 34% of their mean size (0.28 eV without RPBE)", "signs": "agree"}, "desorption": {"about": "Whole, by detailed balance with an ideal gas, assuming that every collision sticks with no barrier, on 15 sites a nm². It may react sooner. The adsorbate's atoms vibrate harmonically on a rigid slab, with imaginary modes and those under 50 cm⁻¹ raised to that, which understates the entropy of what is loosely bound.", "°C": [200, 300, 400], "rev-vdW-DF2_zero_point_change_on_adsorbing_eV": 0.07, "free_energy_of_adsorption_at_10_Pa_eV": {"rev-vdW-DF2": [0.52, 0.75, 0.97], "r²SCAN+rVV10": [0.41, 0.64, 0.86], "optB88-vdW": [0.57, 0.8, 1.02]}, "log10_rate_constant_per_s": {"rev-vdW-DF2": [9.8, 10.7, 11.4], "r²SCAN+rVV10": [8.6, 9.8, 10.5], "optB88-vdW": [10.3, 11.1, 11.7], "range": [1.7, 1.3, 1.2]}, "unbound_at_this_structure_or_too_weakly_bound_for_a_rate_in": ["RPBE"]}, "in_rev-vdW-DF2": {"bonded": "N to 1 Ir", "bonds_to_the_slab_Å": {"N1–Ir(s)": [1.95]}, "own_bonds_Å": {"N1–N2": 1.12}, "bader_charge_e": -0.23, "bader_charges_e": {"N1": -0.28, "N2": 0.06}, "work_function_eV": {"clean": 5.22, "with_it": 5.23}, "d_band_centre_of_the_bonded_atoms_when_clean_eV": -1.69, "largest_move_of_a_slab_atom_Å": 0.19, "wavenumbers_cm-1": "70 75 362 373 379 2147", "poses_and_their_eV_above_it_on_the_structures_mesh": [["N to 1 Ir", 0.0], ["no bond to the slab", 0.48]], "structure_Å": "N1 0.00 0.00 1.90; N2 0.00 -0.01 3.02; Ir(s) 0.00 0.01 -0.05"}, "run_times": ["a search for a fragment's poses with the learned potential PET-MAD (66 atoms): 96 s on 16 vCPUs (AMD EPYC).", "relaxations with a learned potential, and not DFT (66 atoms): 5 s on one shared H100.", "rev-vdW-DF2 relaxation of a slab, 3 runs (64 to 66 atoms): 18 to 424 s each on 16 vCPUs (AMD EPYC, Intel Xeon).", "rev-vdW-DF2 single point on a slab, with a search for lower electronic states, 3 runs (64 to 66 atoms): 13 to 230 s each on 16 vCPUs (AMD EPYC).", "r²SCAN+rVV10 single point on a slab, with a search for lower electronic states, 2 runs (64 to 66 atoms): 79 to 117 s each on 16 vCPUs (AMD EPYC).", "optB88-vdW single point on a slab, with a search for lower electronic states, 2 runs (64 to 66 atoms): 27 to 30 s each on 16 vCPUs (AMD EPYC).", "RPBE single point on a slab, with a search for lower electronic states, 2 runs (64 to 66 atoms): 19 to 21 s each on 16 vCPUs (AMD EPYC).", "rev-vdW-DF2 force constants of an adsorbate by finite differences in the DFT code (66 atoms): 136 s on 16 vCPUs (AMD EPYC)."]}